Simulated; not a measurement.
{"formula": "Zn4SeS3", "space_group": "P-43m", "property": "point defect", "of": {"defect": "Se on Zn's site"}, "method": {"name": "DD-RSH-CAM supercell at one k-point, with the atoms relaxed from where r²SCAN left them after a search in PBEsol, and corrected for its size, with r²SCAN's changes of energy in a larger supercell of 96 atoms", "program": "VASP 6.6.1, with our DFT code for the band gap and the permittivities, and pydefect 0.10.1 for the correction", "known_error": "This sort of defect wasn't checked systematically, but donors' levels deeper than 0.1 eV were 0.4 eV from measured ones on average, and anion vacancies' 0.2 eV; those tests had no larger supercell and no relaxation in the hybrid."}, "notes": ["Only the nearest neighbours are listed, so longer bonds may be left out.", "The remaining notes are on the crystal's structure and ground state.", "The gap in r²SCAN is typically 20 to 30% too narrow, by our tests."], "caution": "Some of these results are doubtful; see the notes after them.", "structure": {"cell": {"a": 5.459}, "sites": [["Zn", "4e", 0.2563, 0.2563, 0.2563], ["Se", "1a", 0, 0, 0], ["S", "3c", 0, 0.5, 0.5]], "relaxed_in": "r²SCAN", "starting_structure": "an ordered model of a disordered alloy, made by putting other elements into a structure from the Materials Project or the Crystallography Open Database and relaxing it with the learned potential PET-OMat"}, "values": {"host_band_gap_eV": 3.74, "stable_charges": [2, 1, 0, -1, -2], "transition_levels": [{"charges": "+2/+1", "above_valence_band_eV": 0.7, "below_conduction_band_eV": 3.04}, {"charges": "+1/0", "above_valence_band_eV": 1.08, "below_conduction_band_eV": 2.66}, {"charges": "0/-1", "above_valence_band_eV": 2.53, "below_conduction_band_eV": 1.21}, {"charges": "-1/-2", "above_valence_band_eV": 2.67, "below_conduction_band_eV": 1.08}], "capture_of_a_carrier": {"charge_before": -1, "captures": "hole", "zero_phonon_line_eV": 2.53, "relaxation_energy_eV": 1.41, "mean_phonon_energy_meV": 17, "huang_rhys_factor": 84.9, "classical_barrier_to_nonradiative_capture_eV": 0.23, "emission_peak_if_radiative_eV": 1.13, "emission_width_at_300_K_eV": 0.65}}, "ground_state": {"method": "r²SCAN", "program": "our DFT code", "energy_above_hull_meV_per_atom": 8, "magnetic_order": "none"}, "notes_on_the_results": {"notes": ["Charges from +4 to −2 were calculated, in a supercell of 48 atoms whose images lie 9.5 Å apart. There, at one mean-value k-point, away from Γ, VASP relaxed 25 defect structures with PBEsol, and then, with r²SCAN, the best at each charge that the defect held. A relaxation stops, often at its first step in the second functional, once it is predicted to gain under 4 meV more in the first or 8 meV in the second, and that gain is counted. One that runs out of steps may have up to 50 meV left. The size correction (after Kumagai and Oba) uses a static permittivity of 8.8.", "VASP then relaxed the perfect cell and six of the defect's structures in DD-RSH-CAM, on the same lattice. The perfect cell's atoms moved by up to 0.03 Å, which gained 0.01 eV, and the defect's structures were given the same moves beforehand. The valence-band top is the perfect cell's highest level, moved by r²SCAN's step from its k-point to the true top. The gap of 3.74 eV is DD-RSH-CAM's by our DFT code on r²SCAN's structure, plus the 0.05 eV by which relaxing widened it at the cell's k-point. DD-RSH-CAM's share of exact exchange falls from 100% at short range to 18% at long range, which is the inverse of the crystal's electronic permittivity, and is half way between at 0.4 Å.", "With r²SCAN, VASP also relaxed the states that are stable or nearly so in a larger supercell, of 96 atoms whose images lie 13.4 Å apart, and corrected them likewise. That changed their energies by −0.07 eV at +2, −0.03 eV at +1, −0.05 eV at 0, 0.00 eV at −1 and +0.10 eV at −2. DD-RSH-CAM wasn't run in that cell, and its energies at those charges are given the same changes. A still larger cell might move a level by up to as much again, either way.", "As the Fermi level rises through the gap, the defect's charge goes from +2 to +1, then 0, then −1, then −2. (+2/+1) lies 0.70 eV above the valence-band top and 3.04 eV below the conduction-band bottom. (+1/0) lies 1.08 eV above the valence-band top and 2.66 eV below the conduction-band bottom. (0/−1) lies 2.53 eV above the valence-band top and 1.21 eV below the conduction-band bottom. (−1/−2) lies 2.67 eV above the valence-band top and 1.08 eV below the conduction-band bottom.", "Counting from the valence-band top, the study from r²SCAN's energies, in HSE06's gap of 3.0 eV, has (+2/+1) at 0.34 eV; (+1/0) at 0.78 eV; (0/−1) at 2.10 eV; (−1/−2) at 2.21 eV. That puts (+2/+1) 2.69 eV, (+1/0) 2.25 eV, (0/−1) 0.93 eV and (−1/−2) 0.82 eV below HSE06's conduction-band bottom.", "At a charge of +2, it has 1 Se at 2.41 Å and 3 S at 2.43 Å, where Zn had 3 S at 2.35 Å and 1 Se at 2.42 Å. At a charge of +1, with one unpaired electron and 83% of the atoms' spin on one Se and one S, it has 3 S at 2.42 to 2.89 Å and 1 Se at 2.43 Å, where Zn had 3 S at 2.35 Å and 1 Se at 2.42 Å, and lies 0.5 Å off the site. At a charge of 0, it has 2 S at 2.43 Å and 1 Se at 2.45 Å, where Zn had 3 S at 2.35 Å and 1 Se at 2.42 Å, and lies 0.8 Å off the site. At a charge of −1, with one unpaired electron and 60% of the atoms' spin on one Se, it has 1 S at 2.22 Å and 1 Zn at 2.59 Å, where Zn had 3 S at 2.35 Å and 1 Se at 2.42 Å, and lies 1.2 Å off the site, and one S atom has moved 0.8 Å away from the defect's site. At a charge of −2, it has 1 S at 2.18 Å and 1 Zn at 2.38 Å, where Zn had 3 S at 2.35 Å and 1 Se at 2.42 Å, and lies 1.5 Å off the site, and one S atom has moved 1.1 Å away from the defect's site.", "The defect's own relaxation in DD-RSH-CAM gained 0.27 eV at +3, 0.08 eV at +2, 0.06 eV at +1, 0.04 eV at 0, 0.06 eV at −1 and 0.06 eV at −2.", "At a charge of −1 the defect can capture a hole from the valence-band top, which frees 2.53 eV. The atoms then move, by 13.1 amu^½ Å in mass-weighted distance, and give 1.41 eV to phonons, so the emission peaks at 1.13 eV. Of that relaxation, 0.12 eV is the correction for the cell's size, mostly for the ions' polarisation beyond it. The motion and its forces are only those within the cell. By the forces that set off that motion, the phonons' mean energy is 17 meV, and so the Huang–Rhys factor is 85. That makes the band 0.36 eV wide at half its height in the cold, and 0.65 eV at 300 K. The two states' parabolas cross 0.23 eV up, which is the classical barrier to capture without light. Any error in DD-RSH-CAM's gap passes into these energies. Stiff modes rule the phonons' mean energy, so the Huang–Rhys factor is a lower bound. This hybrid's light wasn't checked against measurement.", "The charge −1 is stable by only 0.07 eV, which is within this method's error, so it may not be stable at all."]}, "run_times": {"this_property": ["Our DFT code, r²SCAN DFPT permittivity and Born charges with their ground state (8 atoms, 5×5×5 k-mesh, 5×5×5 k-mesh for the density and further k-points of its own for the field's response): 14 s on 4 vCPUs (AMD EPYC).", "Our DFT code, RPA@r²SCAN dielectric matrix at one q-point with its ground state (8 atoms, 4 k-points, 679 empty bands, 150 eV screening cutoff): 8 s on 16 vCPUs (AMD EPYC).", "Our DFT code, DD-RSH-CAM single point (8 atoms, 54 k-points): 15 s on 16 vCPUs (AMD EPYC).", "Our DFT code, DD-RSH-CAM's screened stand-in single point with band energies (8 atoms, 54 k-points, bands at 1 k-point): 21 s on 16 vCPUs (AMD EPYC).", "Our DFT code, r²SCAN single point (8 atoms, 54 k-points): 4 s on 4 vCPUs (AMD EPYC).", "Our DFT code, HSE06 single point with band energies (8 atoms, 54 k-points, bands at 1 k-point): 17 s on 16 vCPUs (AMD EPYC).", "Our DFT code, r²SCAN single point with band energies (8 atoms, 108 k-points, bands at 4 k-points): 7 s on 4 vCPUs (AMD EPYC).", "Our DFT code, r²SCAN DFPT Γ-point phonons, permittivity and Born charges with their ground state (8 atoms, 5×5×5 k-mesh, 5×5×5 k-mesh for the density and further k-points of its own for the field's response): 19 s on 16 vCPUs (AMD EPYC).", "pydefect, finite-size charge corrections, 34 runs: 1 to 3 s each on 4 vCPUs, summing to 73 s.", "Its runs, timed or not, include those on the perfect crystal, and the semilocal search for the defect's structures."]}}